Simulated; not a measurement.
{"material": "amorphous Ta₇₆Ba₂₄ oxide", "family": "optical oxide films and glasses", "design": {"base": "Ta", "second": "Ba", "second_percent": 24, "third": null, "third_percent": 0, "fourth": null, "fourth_percent": 0}, "nominal_atomic_percent": {"Ba": 7.64, "O": 68.15, "Ta": 24.2}, "method": "One cell of this glass, which learned potentials quenched from the melt and DFT then relaxed. One cell's values scatter about the glass's. Springs kept the hot anions from pairing. So fast a quench leaves more disorder than a real glass has, and the composition may really crystallise or unmix. VASP then calculated the cells in r²SCAN+rVV10 at one k-point, without spin. A cell counts as relaxed if no force is over 0.15 eV/Å. A learned potential proposes how the ions follow a strain or a field, and directions in which it slides are pinned. That can leave one cell's modulus a fifth too high. The moduli are Voigt's averages, an upper bound. Neighbours are counted within 1.32 times the cation's usual distance to its three nearest anions, and their means are over the cations. The mean bond length averages each kind of bond's median. The formation energy is from the elements' crystals and molecules, whose runs had their own cutoff and k-meshes, with no correction. The electrons' responses are plain r²SCAN's. The spectrum is of independent electrons on a finer mesh, with the empty bands raised by HSE06's shift. Tauc's line is fitted where α is 30,000 to 200,000 per cm, and no gap is given where it ends well below the cells' lowest transitions. The index is at 633 nm, from ε∞ in a finite field, with that spectrum's dispersion.", "check_against_measurements": {"summary": "Against measurements on dense films and bulk glasses of oxides and oxynitrides, this method's mean error, and its root-mean-square error in a change, were: density 1% low and 5% (45 cases); Young's modulus 18% low and 21% (29 cases); index 1% high and 3% (34 cases); dielectric constant κ 3% low and 37% (76 cases); Tauc gap 13% low and 23% (31 cases, and 1 with no value). Over amorphous materials of all sorts, they were 1% high and 2% for 50 bond lengths, and 1% high and 13% for 53 coordination numbers. No formation energy or thermal conductivity was compared.", "properties": {"density": {"bar": "met", "least_change_taken_as_resolved": "12%"}, "Young's modulus": {"bar": "missed, with an error in a change of 21% (23% among films), against a bar of 11% and 64% for predicting no change", "least_change_taken_as_resolved": "26%"}, "refractive index": {"bar": "missed, with an error in a change of 4.1% among films, against a bar of 3.5% and 19% for predicting no change", "least_change_taken_as_resolved": "7%"}, "dielectric constant κ": {"bar": "missed, with an error in a change of 37% (45% among films), against a bar of 15% and 90% for predicting no change", "least_change_taken_as_resolved": "57%"}, "Tauc gap": {"bar": "missed, with an error in a change of 23%, against a bar of 9% and 39% for predicting no change", "least_change_taken_as_resolved": "26%"}, "mean bond length": {"bar": "missed, with an error in a change of 2.7% among films, against a bar of 2% and 22% for predicting no change", "least_change_taken_as_resolved": "4%"}, "mean coordination number": {"bar": "missed, with an error in a change of 13% (15% among films), against a bar of 10% and 69% for predicting no change", "least_change_taken_as_resolved": "17%"}}}, "atoms_in_the_cell": {"Ba": 7, "O": 67, "Ta": 24}, "density_g_per_cm3": 7.517, "youngs_modulus_gpa": 72.182, "mean_coordination": 6.581, "mean_bond_length_angstrom": 2.249, "formation_energy_ev_per_atom": -3.132, "static_dielectric_constant": 19.893, "refractive_index": 2.055, "tauc_gap_ev": 4.545, "bulk_modulus_gpa": 54.797, "shear_modulus_gpa": 28.186, "electronic_dielectric_constant": 4.062, "hse06_gap_between_levels_at_gamma_ev": 4.493, "failures": [], "structure_from_the_learned_potential": {"cubic_cell_side_angstrom": 11.31, "positions_angstrom": {"Ba": [[8.934, 9.106, 11.006], [8.47, 0.467, 6.728], [5.502, 4.26, 7.267], [3.08, 4.66, 3.574], [10.689, 5.526, 1.151], [1.732, 10.442, 6.695], [6.76, 4.171, 1.993]], "O": [[3.159, 1.121, 1.232], [5.449, 1.797, 10.727], [3.456, 1.854, 3.789], [6.479, 11.081, 4.194], [10.798, 5.458, 4.054], [6.185, 1.764, 6.002], [4.084, 10.449, 8.068], [4.04, 3.685, 1.114], [9.074, 3.773, 5.082], [6.268, 1.583, 2.556], [0.547, 3.499, 5.684], [1.096, 2.955, 3.174], [4.926, 6.159, 0.712], [2.07, 9.132, 9.224], [3.8, 8.785, 5.4], [7.849, 7.159, 9.384], [6.004, 5.102, 9.704], [1.501, 7.633, 7.286], [9.799, 3.205, 2.372], [8.879, 0.411, 2.369], [2.979, 8.689, 0.862], [10.135, 1.318, 4.571], [4.327, 0.118, 5.443], [4.557, 6.053, 5.461], [5.465, 3.515, 4.204], [5.122, 10.315, 2.13], [6.308, 1.37, 8.444], [0.323, 7.957, 11.034], [9.798, 5.14, 10.069], [8.163, 2.309, 0.197], [10.086, 0.234, 11.165], [2.927, 6.957, 10.027], [3.453, 3.99, 9.954], [1.818, 6.829, 4.834], [7.688, 9.225, 2.219], [6.323, 10.187, 6.789], [9.815, 7.575, 2.641], [9.778, 7.574, 5.172], [7.716, 6.272, 0.637], [10.833, 9.801, 1.932], [0.059, 3.13, 8.275], [8.853, 1.771, 9.091], [2.141, 10.5, 2.397], [1.013, 7.509, 2.381], [0.205, 0.145, 8.618], [4.181, 10.51, 10.592], [10.44, 7.544, 8.74], [10.601, 5.611, 6.864], [1.972, 5.367, 0.987], [2.154, 1.684, 10.227], [7.945, 6.21, 3.93], [4.2, 7.721, 7.809], [3.719, 2.011, 7.467], [0.989, 5.526, 9.005], [1.081, 0.354, 4.398], [2.591, 5.14, 6.829], [9.147, 9.986, 4.357], [6.649, 8.399, 4.579], [7.027, 11.193, 0.381], [0.076, 0.951, 2.102], [1.315, 10.591, 11.252], [5.49, 8.233, 10.242], [8.64, 4.205, 8.17], [8.055, 6.204, 6.799], [0.299, 9.297, 4.432], [10.884, 2.578, 10.972], [7.842, 10.735, 9.33]], "Ta": [[3.289, 7.078, 6.225], [3.641, 10.475, 1.049], [1.063, 7.43, 9.102], [9.862, 3.329, 9.344], [6.992, 11.044, 2.226], [9.704, 1.678, 1.108], [1.909, 1.168, 2.914], [6.391, 6.563, 10.695], [0.188, 7.397, 4.081], [10.685, 3.072, 4.208], [10.685, 10.834, 3.548], [5.335, 1.68, 4.259], [9.097, 5.671, 5.293], [9.104, 6.17, 8.469], [1.081, 8.976, 1.111], [3.769, 2.429, 11.061], [5.505, 9.713, 5.254], [0.854, 4.609, 7.253], [8.423, 8.227, 3.712], [4.923, 0.716, 7.28], [3.368, 5.475, 11.169], [7.281, 0.991, 10.052], [3.967, 8.944, 9.307], [0.533, 0.698, 10.291]]}}, "structure_relaxed_by_dft": {"cubic_cell_side_angstrom": 11.209, "positions_angstrom": {"Ba": [[8.985, 8.974, 10.898], [8.401, 0.262, 6.586], [5.364, 4.145, 7.463], [3.283, 4.8, 3.35], [10.825, 5.4, 1.136], [1.667, 10.32, 6.595], [6.844, 4.144, 1.863]], "O": [[3.229, 1.153, 1.186], [5.616, 1.922, 10.472], [3.506, 1.938, 3.692], [6.536, 11.033, 4.165], [10.755, 5.286, 4.124], [6.106, 1.752, 5.931], [3.95, 10.326, 7.976], [4.152, 3.612, 0.876], [8.971, 3.678, 5.135], [6.307, 1.57, 2.446], [0.505, 3.298, 5.832], [1.124, 2.998, 3.169], [4.738, 6.248, 0.929], [1.924, 9.103, 9.141], [3.749, 8.592, 5.342], [7.565, 7.087, 9.374], [5.48, 5.319, 9.886], [1.4, 7.547, 7.233], [9.669, 3.185, 2.41], [8.909, 0.405, 2.393], [3.016, 8.776, 0.445], [10.126, 1.277, 4.529], [4.272, 0.066, 5.248], [4.509, 5.863, 5.618], [5.568, 3.547, 4.046], [5.205, 10.091, 2.162], [6.243, 1.057, 8.289], [0.336, 7.822, 10.987], [9.597, 5.181, 10.103], [8.318, 2.606, 11.159], [9.791, 0.347, 10.929], [2.877, 6.89, 9.908], [3.372, 3.818, 9.687], [1.857, 6.669, 4.801], [7.798, 9.117, 2.12], [6.171, 9.941, 6.632], [9.891, 7.406, 2.629], [9.739, 7.462, 5.141], [7.557, 6.482, 0.785], [10.766, 9.726, 1.929], [11.063, 3.063, 8.508], [8.721, 1.709, 8.788], [2.218, 10.403, 2.221], [1.19, 7.526, 2.368], [0.062, 0.143, 8.364], [4.142, 10.783, 10.431], [10.229, 7.511, 8.718], [10.41, 5.427, 6.959], [2.072, 5.207, 0.882], [2.132, 1.545, 10.019], [7.934, 6.101, 3.876], [4.1, 7.705, 7.86], [3.664, 1.943, 7.407], [0.879, 5.459, 9.105], [1.196, 0.327, 4.244], [2.46, 5.07, 6.989], [9.111, 9.84, 4.32], [6.591, 8.282, 4.353], [7.085, 11.188, 0.398], [0.14, 0.994, 1.98], [0.973, 10.51, 11.034], [5.4, 8.458, 10.384], [8.211, 4.222, 8.385], [7.928, 6.162, 6.76], [0.362, 9.201, 4.427], [10.891, 2.6, 10.994], [7.806, 10.446, 9.177]], "Ta": [[3.213, 6.926, 6.304], [3.782, 10.434, 1.009], [0.968, 7.353, 9.063], [9.454, 3.309, 9.549], [7.049, 10.914, 2.243], [9.693, 1.704, 1.121], [1.952, 1.267, 2.816], [6.155, 6.767, 10.84], [0.26, 7.33, 4.042], [10.639, 3.114, 4.269], [10.618, 10.764, 3.528], [5.38, 1.724, 4.15], [9.024, 5.575, 5.318], [8.861, 6.139, 8.487], [1.124, 8.986, 1.056], [3.829, 2.288, 10.765], [5.395, 9.558, 5.059], [0.747, 4.421, 7.426], [8.408, 8.073, 3.631], [4.829, 0.614, 7.116], [3.469, 5.336, 10.935], [7.324, 0.85, 9.845], [3.799, 8.938, 9.336], [0.411, 0.782, 10.019]]}}, "run_times": ["melt and quench on the learned potential PET-MAD-S 1.6 (with VASP's single points, to correct its pressure), 6 runs (98 to 100 atoms): 6,971 to 7,671 s each on 4 vCPUs (AMD EPYC).", "r²SCAN+rVV10 relaxation in VASP, 6 runs (98 to 100 atoms): 942 to 3,714 s each on 16 vCPUs (AMD EPYC).", "r²SCAN response to a field in VASP, 4 runs (98 to 100 atoms): 1,897 to 3,795 s each on 16 vCPUs (AMD EPYC, Intel Xeon).", "r²SCAN+rVV10 force constants in VASP, 4 runs (98 to 100 atoms): 698 to 1,055 s each on 16 vCPUs (AMD EPYC, Intel Xeon).", "r²SCAN+rVV10 elastic constants in VASP, 6 runs (98 to 100 atoms): 1,018 to 1,855 s each on 16 vCPUs (AMD EPYC, Intel Xeon).", "HSE06 levels in VASP, 4 runs (98 to 100 atoms): 293 to 529 s each on 16 vCPUs (AMD EPYC, Intel Xeon).", "r²SCAN optical spectrum in VASP, 4 runs (98 to 100 atoms): 660 to 1,357 s each on 16 vCPUs (AMD EPYC, Intel Xeon)."]}